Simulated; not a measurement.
{"formula": "CdIn2Cl4", "space_group": "Pbam", "property": "spin–orbit splittings at the band edges", "method": {"name": "r²SCAN with spin–orbit coupling", "program": "dft", "known_error": "In our tests on 11 semiconductors with no atom heavier than tellurium, r²SCAN's split-off energies were typically 5% under the measured ones (in Carrier and Wei, arXiv:cond-mat/0403409), while its gaps are usually too narrow, and its spin splittings have had only one test against measurement (Sakano et al., arXiv:1205.3005)."}, "notes": ["The bands, and so the gap, were made self-consistent with spin–orbit coupling, with no atom moved.", "The crystal has an inversion, which with time reversal keeps every level twofold, so no band's spins are split.", "Coordinates of k are in the reciprocal axes of the conventional cell.", "The remaining notes are on the crystal's structure and ground state.", "The gap of a halide in r²SCAN+rVV10 is typically 25 to 35% too narrow, by our tests."], "values": {"r²SCAN_gap_without_the_coupling_eV": 1.85, "r²SCAN_gap_with_the_coupling_eV": 1.83, "valence_top_at": "zone-boundary point k = (0, 0, 0.5)", "conduction_bottom_at": "zone-boundary point k = (0, 0, 0.5)", "valence_spin_splitting_meV": 0, "valence_spin_splitting_coefficient_α_eV_Å": 0, "conduction_spin_splitting_meV": 0, "conduction_spin_splitting_coefficient_α_eV_Å": 0}, "structure": {"cell": {"a": 8.557, "b": 11.521, "c": 3.92}, "sites": [["Cd", "2a", 0, 0, 0], ["In", "4h", 0.0739, 0.3289, 0.5], ["Cl", "4g", 0.1454, 0.8029, 0], ["Cl", "4h", 0.1778, 0.0817, 0.5]], "relaxed_in": "r²SCAN+rVV10", "starting_structure": "a calculated one from the Alexandria database"}, "ground_state": {"method": "r²SCAN+rVV10", "program": "dft", "energy_above_hull_meV_per_atom": 10, "magnetic_order": "none"}, "notes_on_the_results": {"notes": ["Without the coupling, neither edge is a threefold level that lies clear of the other bands, so no split-off energy is given."]}, "run_times": {"this_property": ["r²SCAN single point, 2 runs (14 atoms): 13 s (24 k-points) and 32 s (120 k-points) on 4 vCPUs (Intel Xeon).", "r²SCAN single point with band energies (14 atoms, 24 k-points, bands at 67 k-points): 15 s on 16 vCPUs (Intel Xeon).", "r²SCAN single point with band energies (14 atoms, 24 k-points, bands at 4 k-points): 14 s on 4 vCPUs (Intel Xeon).", "r²SCAN+SOC single point with band energies (14 atoms, 24 k-points, with a search for the band edges over many further k-points): 23 s on 16 vCPUs (Intel Xeon).", "Together these used 14 vCPU-minutes."]}}